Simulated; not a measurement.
{"material": "amorphous Si₅₇Ba₃₃Al₁₀ oxynitride with 16% N", "nominal_atomic_percent": {"Al": 4.0, "Ba": 13.2, "N": 9.6, "O": 50.4, "Si": 22.8}, "how_its_cells_were_made": "The learned potential PET-MAD-S 1.6 cooled 6 melts of about 102 atoms (starting temperature 3800 to 4300 K) at 84 to 94 K/ps, with its pressure corrected to DFT's, to 45% of their starting temperature, and then to 300 K in a few ps. VASP, in r²SCAN+rVV10 without spin, then relaxed each glass's atoms and volume at 0 K. Springs kept the hot anions from pairing. So fast a quench leaves more disorder than a real glass has, and the composition may really crystallise or unmix.", "cell": "Number 5 of 6. One cell's values scatter about the glass's.", "atoms_in_the_cell": {"Al": 5, "Ba": 13, "N": 9, "O": 51, "Si": 22}, "structure": {"method": "A learned potential's quench, last relaxed in r²SCAN+rVV10 by our DFT code.", "cubic_cell_side_angstrom": 11.63, "positions_angstrom": {"Al": [[8.01, 8.93, 3.79], [2.47, 8.52, 2.7], [1.07, 9.36, 9.98], [1.61, 11.38, 3.07], [2.34, 4.21, 7.53]], "Ba": [[3.57, 9.43, 5.97], [3.76, 5.09, 4.11], [6.01, 11.32, 10.55], [10.23, 6.17, 1.99], [0.02, 3.81, 4.92], [11.49, 1.18, 0.18], [7.89, 3.49, 4.02], [4.54, 3.92, 10.31], [8.64, 0.03, 2.04], [9.94, 7.38, 6.42], [11.34, 4.88, 9.83], [0.15, 1.42, 7.8], [7.19, 6.91, 9.4]], "N": [[0.62, 8.16, 2.65], [8.1, 10.55, 4.63], [9.29, 9.91, 7.16], [6.68, 1.23, 3.59], [5.21, 7.33, 6.16], [3.81, 1.02, 11.15], [1.2, 0.99, 4.46], [7.69, 0.69, 6.3], [11.37, 10.94, 3.09]], "O": [[0.62, 3.91, 7.56], [7.81, 4.68, 1.86], [9.41, 4.57, 5.84], [9.54, 8.85, 9.6], [2.41, 3.21, 5.67], [1.46, 7.65, 9.88], [0.17, 8.88, 4.99], [0.76, 3.58, 0.38], [6.23, 5.27, 4.61], [10.27, 1.78, 3.47], [2.73, 10.11, 3.36], [3.93, 6.84, 10.74], [10.39, 0.25, 5.62], [7.65, 7.02, 0.94], [6.8, 5.01, 11.0], [11.48, 9.56, 11.25], [3.26, 5.43, 6.63], [6.56, 9.03, 11.24], [10.08, 2.38, 9.74], [3.11, 0.81, 6.4], [1.99, 0.58, 1.58], [9.05, 9.19, 0.55], [2.54, 10.25, 10.29], [3.85, 1.74, 4.08], [7.56, 3.35, 7.2], [5.29, 11.21, 4.73], [1.46, 4.4, 2.84], [9.83, 11.54, 9.26], [10.38, 7.04, 11.32], [9.7, 8.65, 3.36], [3.52, 7.75, 1.61], [7.61, 7.56, 4.74], [3.26, 2.79, 8.21], [4.61, 0.56, 1.98], [7.52, 6.05, 6.79], [5.5, 1.72, 7.39], [0.11, 9.88, 8.55], [11.61, 6.29, 4.71], [7.61, 1.37, 8.94], [5.28, 5.83, 1.29], [3.83, 0.19, 8.71], [2.42, 5.26, 9.17], [3.49, 7.54, 8.2], [8.45, 0.84, 11.31], [7.17, 9.28, 2.28], [5.24, 5.57, 8.41], [3.21, 2.89, 1.4], [2.78, 5.3, 0.76], [1.39, 0.92, 9.83], [9.19, 5.28, 8.44], [2.49, 7.52, 4.3]], "Si": [[2.79, 6.82, 9.51], [0.87, 7.52, 4.26], [3.39, 1.27, 1.1], [2.58, 1.73, 5.12], [6.56, 6.56, 5.51], [7.5, 8.63, 0.82], [11.19, 9.29, 3.42], [8.47, 4.73, 7.13], [11.14, 0.64, 4.19], [4.4, 6.4, 7.32], [3.93, 1.44, 7.68], [10.11, 10.06, 8.6], [3.88, 6.5, 0.71], [5.06, 0.79, 3.52], [6.89, 5.53, 0.88], [10.18, 8.61, 11.12], [8.96, 11.07, 6.05], [6.91, 0.11, 4.85], [7.13, 1.81, 7.44], [2.81, 0.2, 10.07], [1.95, 4.0, 1.37], [8.99, 1.22, 9.85]]}}, "density": {"method": "The volume that VASP's r²SCAN+rVV10 gave after the learned potential's quench.", "known_error": "It was 4% from the measured density (root mean square) in 45 oxide glasses and dense films.", "g_per_cm3": 3.67}, "thermal_conductivity": {"method": "Calculated by the harmonic theory of Allen and Feldman, in r²SCAN+rVV10 without spin, by our plane-wave PAW DFT code. That relaxed the cell's atoms again at its volume, to 0.003 eV/Å, and found its force constants by perturbation theory, at 500 eV and Γ. They were interpolated to 4×4×4 wavevectors, with the long-ranged forces of the Born charges. A mode's diffusivity sums its couplings to the others by the heat flux, and we gave that sum's delta function a Gaussian's standard deviation of 1.3 meV, which is four spacings of the lower half of the modes. The modes have Bose–Einstein statistics, and the structure is frozen at every temperature. Anharmonicity, the long free paths of sound waves, any electrons' heat and a film's interfaces are left out.", "known_error": "It usually reads low, and it failed its check on films. For about 55 bulk oxide glasses at room temperature, it gave a median 0.8 of the measured value, and 0.65 to 1.1 for eight in ten. About a quarter of those were measured as diffusivities, which we multiplied by our own heat capacities. For 19 oxide and nitride films the median was 0.8 too, but that range was 0.5 to 1.6, and it predicted the changes between one laboratory's films no better than assuming none. In–Zn and In–Ga–Zn oxides read 0.45 to 0.75, and no oxide of Hf or Zr could be checked. Other temperatures are nearly unchecked, and the cold values can be much lower still, as Si₃N₄'s was at 100 K.", "at_300_k_w_per_m_k": 0.604, "along_x_y_and_z_at_300_k_w_per_m_k": [0.664, 0.555, 0.591], "by_temperature_w_per_m_k": {"100 K": 0.319, "150 K": 0.427, "200 K": 0.504, "250 K": 0.561, "300 K": 0.604, "400 K": 0.661, "500 K": 0.697, "600 K": 0.72}}, "dielectric_response": {"method": "Perturbation theory in r²SCAN+rVV10 by our DFT code, on a shifted 2×2×2 mesh, with the ions' part from the harmonic modes at Γ. One soft mode can dominate that part in a cell.", "known_error": "These weren't themselves checked against measurements. In 356 oxide cells both constants were a median 2% above those of a method in VASP, whose static constant erred by about 25% against measured oxides. That one was 1.6 to 1.8 times too high for five of nine films with much La or Zr, and only 0.4 to 0.6 of the four highest measured constants, those of Nb₂O₅, SrTa₂O₆, LaLuO₃ and a bismuth borate.", "electronic_dielectric_constant": 2.79, "static_dielectric_constant": 8.67, "mean_born_charges_e": {"Al": 2.62, "Ba": 2.62, "N": -2.15, "O": -1.86, "Si": 3.04}}, "run_times": ["r²SCAN+rVV10 relaxation, perturbation theory with a field and Allen–Feldman sums in our DFT code (100 atoms): 464 s on 16 vCPUs (AMD EPYC)."]}